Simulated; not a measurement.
{"formula": "SiAsSe", "space_group": "Pnna", "property": "one free layer's structure and bands, and the energy to peel it off the crystal", "method": {"name": "r²SCAN+rVV10, with HSE06 for the gap that is marked so", "program": "dft", "known_error": "In our tests its exfoliation energies lay within the wide scatter of measurements for three crystals and 35% under the one measurement for a fourth, the gaps of 11 monolayers were on average a fifth narrower than tunnelling spectra give on a substrate (which itself narrows them), and the ionisation energies of three dichalcogenides were within 0.15 eV of the usual values on a substrate, so that with the narrow gaps their affinities came out 0.4 to 0.6 eV too large, while wide-gap BN's ionisation energy was 1.5 eV too small. Those tests were all without HSE06."}, "notes": ["X lies along the layer's a, and Y along its b.", "Here k is in the reciprocal vectors of the layer's cell.", "The layer's values leave out spin–orbit coupling.", "The shortest contact between the crystal's layers is Se–Se.", "The layer was relaxed with about 14 Å of vacuum between its images, keeping its symmetry, and wasn't tested for distortions or unstable vibrations. Its cell is converged to about 0.3% by its stress, with any steps made between relaxations in fixed cells.", "The space group and the ground state are the bulk crystal's, as are the sizes of the errors in the later notes, though their warnings about the method hold for the layer too.", "The remaining notes are on the crystal's structure and ground state.", "The gap in r²SCAN+rVV10 is typically 20 to 30% too narrow, by our tests."], "caution": "Some of these results are doubtful; see the notes after them.", "values": {"exfoliation_energy_meV_per_Å2": 17.5, "exfoliation_energy_meV_per_atom": 71, "layer_band_gap_eV": 2.53, "layer_gap_is_direct": null, "layer_least_direct_gap_eV": 2.62, "layer_least_direct_gap_at": "a point near k = (0.15, 0.11)", "layer_band_gap_hse06_eV": 3.0, "layer_ionisation_energy_eV": 5.94, "layer_electron_affinity_eV": 3.41, "layer_magnetic_order": "none", "layer_thickness_between_outermost_nuclei_Å": 3.28, "layer_strain_when_freed_percent": {"least": -0.5, "greatest": 0.2}, "layer_spacing_in_the_crystal_Å": 6.02, "shortest_contact_between_layers_Å": 3.72}, "structure": {"free_layer": {"layer_group_in_its_standard_setting": "p2_122", "cell": {"a": 4.921, "b": 9.917, "gamma": 90.0}, "columns": ["element", "x", "y", "height_Å"], "atoms": [["Si", 0.0, 0.5, -0.222], ["Si", 0.4518, 0.75, 0.0], ["Si", 0.5482, 0.25, 0.0], ["Si", 0.0, 0.0, 0.222], ["As", 0.3212, 0.0881, -1.351], ["As", 0.6787, 0.9119, -1.351], ["As", 0.3212, 0.4119, 1.351], ["As", 0.6787, 0.5881, 1.351], ["Se", 0.1884, 0.6541, -1.638], ["Se", 0.8116, 0.3459, -1.638], ["Se", 0.1884, 0.8459, 1.638], ["Se", 0.8116, 0.1541, 1.638]], "relaxed_in": "r²SCAN+rVV10"}, "bulk_crystal": {"cell": {"a": 4.948, "b": 9.898, "c": 12.035}, "sites": [["Si", "4c", 0.25, 0, 0.2348], ["Si", "4d", 0.702, 0.25, 0.25], ["As", "8e", 0.0729, 0.5889, 0.8642], ["Se", "8e", 0.0638, 0.6531, 0.3846]], "relaxed_in": "r²SCAN+rVV10", "starting_structure": "a guess, made by putting other elements into another crystal's structure, and relaxing or resizing it with learned potentials"}}, "ground_state": {"method": "r²SCAN+rVV10", "program": "dft", "energy_above_hull_meV_per_atom": 0, "magnetic_order": "none"}, "notes_on_the_results": {"notes": ["The layer's gap comes out indirect, with its valence top at a point 0.7 of the way from Γ to X and its conduction bottom at a point near k = (0.14, 0.18), but by under 0.1 eV, too little for the method to settle.", "In HSE06, by the DFT code, at the same positions and without spin–orbit coupling, the layer's gap is 3.00 eV, indirect by 0.11 eV. The crystal's gap in HSE06 is 2.76 eV."]}, "run_times": {"this_property": ["r²SCAN+rVV10 single point, 8 runs (24 atoms, 45 k-points): 9 to 16 s each on 16 vCPUs (AMD EPYC), summing to 1.8 min.", "r²SCAN+rVV10 single point, 2 runs (12 atoms, 15 k-points, cell with vacuum): 15 to 16 s each on 4 vCPUs (AMD EPYC).", "r²SCAN+rVV10 relaxation in a fixed cell, 4 runs (12 atoms, 15 k-points, cell with vacuum): from 12 s (5 steps) to 12 s (4 steps) on 16 vCPUs (AMD EPYC), summing to 48 s.", "r²SCAN+rVV10 single point with band energies, 3 runs (12 atoms, 15 k-points, cell with vacuum): from 13 s (bands at 25 k-points) to 18 s (bands at 46 k-points) on 16 vCPUs (AMD EPYC), summing to 48 s.", "HSE06 single point with band energies, 2 runs: 37 s (12 atoms, 8 k-points, bands at 5 k-points, cell with vacuum) and 44 s (24 atoms, 20 k-points, bands at 7 k-points) on 32 vCPUs (AMD EPYC).", "Together these used 99 vCPU-minutes."]}}